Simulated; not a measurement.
{"formula": "Sc3Pd2PtGa3", "space_group": "P-62m", "property": "relaxed structure and formation energy", "method": {"name": "r²SCAN", "program": "dft", "known_error": "On alloys and other crystals with few anions or none in our tests, it missed measured formation enthalpies by 0.05 eV per atom and volumes by 1.5% on average. Its competing phases and elements may have used any of our builds. Put on one zero, their energies agreed within 0.13 meV per atom in nine of ten, but about one magnetic run in fifty ended in another state."}, "notes": ["A learned potential took the relaxation's first steps, and DFT finished it. No distortion of lower symmetry was looked for, except any that an order of spins or orbitals brings, so the crystal may be unstable against one.", "The values with spin–orbit coupling rest on a further run, with no atom moved. All the others leave it out.", "The hull is built from a list of measured and predicted phases of these elements, in the same method. Most of those were relaxed by a learned potential and then loosely by DFT, which in a few left the potential's cell as it was.", "In our tests the cohesive energies of 22 transition metals missed by 0.4 eV per atom on average, and a compound carries its elements' errors in proportion.", "The states at the Fermi level are averaged over about 0.1 eV.", "The formation energy is relative to hcp Sc (ferromagnetic in r²SCAN, unlike the real metal; the moments lower that metal by about 40 meV per Sc atom), fcc Pd (ferromagnetic in r²SCAN, unlike the real metal; the moments lower that metal by about 10 meV per Pd atom), fcc Pt and α-Ga.", "Our list of phases has no other structure of this formula, so none was compared."], "values": {"formation_energy_eV_per_atom": -0.958, "energy_above_hull_meV_per_atom": 27, "cohesive_energy_eV_per_atom": 4.79, "band_gap_eV": 0.0, "states_at_fermi_level_per_eV_per_atom": 0.77, "unenhanced_sommerfeld_coefficient_mJ_per_K2_per_mol_of_atoms": 1.82, "density_g_per_cm3": 8.05, "volume_Å3_per_atom": 17.24, "magnetic_order": "none", "formation_energy_with_spin_orbit_eV_per_atom": -0.954, "band_gap_with_spin_orbit_eV": 0.0, "states_at_fermi_level_with_spin_orbit_per_eV_per_atom": 0.74, "dimensions_of_bonding": 3, "is_polar": false, "nearest_neighbours_Å": {"Pt–Ga": 2.61, "Pd–Ga": 2.66, "Sc–Pd": 2.8}, "neighbours": {"Sc": "4 Pd at 2.80 Å, 1 Pt at 2.86 Å, 6 Ga (2 at 2.95 and 4 at 3.06 Å) and 2 Sc at 3.41 Å", "Pd": "3 Ga at 2.66 Å and 6 Sc at 2.80 Å", "Pt": "6 Ga at 2.61 Å and 3 Sc at 2.86 Å", "Ga": "2 Pt at 2.61 Å, 2 Pd at 2.66 Å and 6 Sc (2 at 2.95 and 4 at 3.06 Å)"}, "shortest_distances_of_other_pairs_Å": {"Pd–Pd": 3.41, "Pt–Pt": 3.41, "Ga–Ga": 3.41}, "lowest_mixture_of_other_formulas": [{"formula": "ScPdGa", "space_group": "Pnma", "share_of_atoms": 0.5, "formation_energy_eV_per_atom": -0.892, "structure_is_from": "the Materials Project"}, {"formula": "Sc3PdPt2Ga3", "space_group": "P-62m", "share_of_atoms": 0.5, "formation_energy_eV_per_atom": -1.078, "structure_is_from": "OQMD"}], "energy_above_that_mixture_meV_per_atom": 27}, "structure": {"cell": {"a": 7.249, "c": 3.409}, "sites": [["Sc", "3f", 0.395, 0, 0], ["Pd", "2d", "1/3", "2/3", 0.5], ["Pt", "1a", 0, 0, 0], ["Ga", "3g", 0.7274, 0, 0.5]], "relaxed_in": "r²SCAN", "before_relaxation": {"source": "a calculated one from the Open Quantum Materials Database", "space_group": "P-62m", "cell": {"a": 7.329, "c": 3.397}, "sites": [["Sc", "3f", 0.3914, 0, 0], ["Pd", "2d", "1/3", "2/3", 0.5], ["Pt", "1a", 0, 0, 0], ["Ga", "3g", 0.7247, 0, 0.5]]}}, "notes_on_the_results": {"notes": ["No lower state came from starting with parallel or opposed spins."]}, "run_times": {"relaxation_and_ground_state": ["The learned potential PET-MAD, first guess at the structure, which DFT may not use (9 atoms): 13 s on 4 vCPUs (AMD EPYC).", "r²SCAN single point, 12 runs: from 10 s (9 atoms, 112 k-points, spin-polarised) to 33 s (18 atoms, 5×5×5 k-mesh, spin-polarised, light settings) on 4 vCPUs (AMD EPYC), summing to 4.0 min.", "r²SCAN single point, 5 runs (18 atoms, spin-polarised, light settings): from 10 s (5×5×5 k-mesh) to 34 s (180 k-points) on 16 vCPUs (AMD EPYC), summing to 1.8 min.", "r²SCAN relaxation (9 atoms, 275 k-points, 5 steps): 18 s on 4 vCPUs (AMD EPYC).", "r²SCAN relaxation (9 atoms, 686 k-points, 5 steps): 14 s on 16 vCPUs (AMD EPYC).", "r²SCAN single point with band energies (9 atoms, 432 k-points, bands at 140 k-points): 12 s on 16 vCPUs (AMD EPYC).", "r²SCAN single point with density of states (9 atoms, 144 k-points, 1,152-point k-mesh for the density of states): 19 s on 4 vCPUs (AMD EPYC).", "r²SCAN+SOC single point with density of states (9 atoms, 144 k-points, 1,152-point k-mesh for the density of states): 21 s on 16 vCPUs (AMD EPYC).", "Together these used 61 vCPU-minutes."]}}